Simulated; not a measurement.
{"material": "amorphous N₅₀Si₄₀H₁₀ at 2.869 g/cm³", "nominal_atomic_percent": {"H": 10.0, "N": 50.0, "Si": 40.0}, "how_its_cells_were_made": "Learned potentials (NEPs) cooled 6 melts of about 110 atoms (starting temperature 4000 K) at 8.8 to 35 K/ps, at the stated density. Of several coolings of each, the amorphous one of lowest energy was annealed by the learned potential PET-MAD. The amorphous ones were 3 from NEP89 and 3 from the NEP fitted to PBEsol. VASP, in r²SCAN+rVV10 without spin, then relaxed each glass's atoms at 0 K. Springs hindered gas molecules from forming while it was hot. The density is an input. So fast a quench leaves far more dangling bonds than a real film has, and the composition may really crystallise or unmix.", "cell": "Number 5 of 6. One cell's values scatter about the glass's.", "atoms_in_the_cell": {"H": 11, "N": 55, "Si": 44}, "structure": {"method": "A learned potential's quench, last relaxed in r²SCAN+rVV10 by our DFT code.", "cubic_cell_side_angstrom": 10.53, "positions_angstrom": {"H": [[1.44, 5.01, 7.79], [4.7, 6.45, 6.53], [9.45, 1.04, 2.55], [6.94, 5.98, 7.58], [6.66, 5.74, 5.3], [5.31, 9.25, 4.0], [1.84, 4.96, 5.56], [10.16, 6.98, 0.53], [3.76, 3.33, 7.2], [7.59, 10.36, 2.54], [7.53, 7.7, 8.26]], "N": [[6.42, 9.21, 6.47], [4.18, 9.81, 1.17], [8.18, 0.34, 5.03], [9.75, 6.38, 10.34], [8.1, 3.21, 3.71], [9.39, 1.93, 7.02], [0.63, 7.43, 2.01], [0.04, 2.0, 4.55], [7.12, 3.42, 6.34], [7.07, 6.2, 10.21], [0.12, 4.74, 3.22], [10.31, 7.35, 7.5], [4.4, 2.56, 7.02], [10.05, 7.13, 4.66], [3.5, 6.96, 1.54], [4.39, 9.27, 3.54], [5.68, 1.31, 5.03], [0.31, 2.85, 10.25], [8.66, 9.9, 7.9], [3.15, 4.56, 2.97], [1.64, 5.03, 0.82], [4.7, 1.36, 10.06], [4.3, 1.9, 2.33], [2.99, 3.42, 9.37], [1.62, 7.4, 9.88], [9.34, 1.57, 1.68], [8.45, 6.39, 2.29], [10.5, 9.83, 5.94], [2.88, 8.05, 7.33], [0.86, 5.04, 8.63], [1.56, 5.81, 6.03], [9.63, 4.56, 5.82], [5.55, 6.12, 3.04], [9.98, 9.5, 3.33], [3.35, 10.48, 6.06], [5.32, 3.79, 4.27], [4.25, 6.37, 5.61], [0.89, 10.44, 0.88], [4.84, 4.19, 0.78], [8.52, 4.02, 0.79], [6.15, 8.04, 1.53], [6.06, 9.2, 9.51], [1.04, 9.96, 8.35], [8.5, 1.67, 9.67], [3.33, 9.42, 9.32], [8.57, 4.21, 8.56], [2.33, 0.17, 3.43], [1.41, 2.49, 2.26], [7.29, 8.3, 4.03], [6.84, 1.9, 1.31], [4.05, 6.15, 9.19], [2.93, 2.4, 4.7], [2.0, 8.27, 4.78], [6.74, 1.14, 7.59], [5.83, 3.95, 8.8]], "Si": [[8.39, 1.03, 8.12], [4.51, 8.31, 1.93], [2.98, 9.62, 4.6], [0.28, 8.7, 4.67], [10.06, 6.43, 3.06], [7.27, 7.84, 5.74], [4.37, 4.56, 9.61], [8.88, 9.09, 0.08], [1.86, 6.75, 0.92], [5.36, 5.49, 4.62], [3.93, 3.14, 3.53], [10.45, 9.08, 1.69], [8.07, 0.76, 0.54], [7.1, 9.09, 8.09], [1.49, 4.07, 9.88], [8.09, 2.87, 2.0], [8.25, 9.74, 3.7], [1.55, 4.22, 2.32], [3.17, 1.68, 9.12], [2.72, 9.84, 7.63], [4.31, 5.42, 1.95], [6.01, 2.77, 7.56], [3.12, 7.51, 8.96], [1.59, 1.7, 3.81], [9.16, 3.24, 9.88], [6.91, 7.98, 10.52], [5.21, 2.39, 0.9], [10.24, 9.19, 7.58], [0.52, 1.67, 1.0], [9.73, 0.89, 5.65], [3.81, 0.28, 2.49], [4.03, 1.52, 5.73], [6.72, 0.33, 6.0], [10.4, 6.18, 6.08], [9.77, 3.65, 4.31], [1.74, 10.47, 9.87], [6.94, 7.15, 2.76], [4.72, 10.15, 10.09], [0.29, 6.61, 9.02], [6.66, 2.87, 4.77], [8.42, 5.72, 0.66], [2.69, 7.09, 5.92], [8.75, 3.59, 6.94], [7.06, 5.17, 8.79]]}}, "density": {"method": "It's an input.", "g_per_cm3": 2.87}, "pressure": {"method": "The static pressure at that density, in r²SCAN+rVV10 by our DFT code.", "known_error": "It was within 1.5 GPa of VASP's in 19 films. It depends on the quench, and isn't a prediction of a deposited film's stress.", "gpa": -3.5}, "thermal_conductivity": {"method": "Calculated by the harmonic theory of Allen and Feldman, in r²SCAN+rVV10 without spin, by our plane-wave PAW DFT code. That relaxed the cell's atoms again at its volume, to 0.003 eV/Å, and found its force constants by perturbation theory, at 500 eV and the k-point (¼, ¼, ¼). They were interpolated to 4×4×4 wavevectors, with the long-ranged forces of the Born charges. A mode's diffusivity sums its couplings to the others by the heat flux, and we gave that sum's delta function a Gaussian's standard deviation of 1.7 meV, which is four spacings of the lower half of the modes. The modes have Bose–Einstein statistics, and the structure is frozen at every temperature. Anharmonicity, the long free paths of sound waves, any electrons' heat and a film's interfaces are left out.", "known_error": "It failed its check, and can read far too low. For 17 films of silicon nitride, silicon and carbon at room temperature, it gave a median 0.7 of the measured value, and 0.4 to 1.0 for eight in ten. It told them apart no better than one constant does. Hydrogenated silicon came out at a third of the measured value, and a bulk diamond-like carbon at under a tenth. Three carbon films read 0.8 to 1.5 at room temperature, and 0.4 to 0.9 at 100 K.", "cautions": ["Some of these results are doubtful; see the notes after them."], "at_300_k_w_per_m_k": 1.35, "along_x_y_and_z_at_300_k_w_per_m_k": [1.21, 1.43, 1.41], "by_temperature_w_per_m_k": {"100 K": 0.489, "150 K": 0.797, "200 K": 1.04, "250 K": 1.22, "300 K": 1.35, "400 K": 1.53, "500 K": 1.63, "600 K": 1.7}, "notes_on_the_results": {"cautions": ["In this cell, halving or doubling the Gaussian changes the value at 100 K by 19%."]}}, "dielectric_response": {"method": "Perturbation theory in r²SCAN+rVV10 by our DFT code, on a shifted 2×2×2 mesh, with the ions' part from the harmonic modes at Γ. One soft mode can dominate that part in a cell.", "known_error": "These weren't checked against measurements, and defect levels in a quenched cell's gap can inflate them. In 16 cells the electronic constant was a median 7% above that of a method in VASP, and the static one 11%.", "electronic_dielectric_constant": 4.66, "static_dielectric_constant": 9.4, "mean_born_charges_e": {"H": 0.08, "N": -2.53, "Si": 3.14}}, "run_times": ["r²SCAN+rVV10 relaxation, perturbation theory with a field and Allen–Feldman sums in our DFT code (110 atoms): 816 s on 16 vCPUs (AMD EPYC)."]}